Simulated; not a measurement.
{"material": "CuAu(101) on TaN-ended Ta₂N(11−21) (ε-Fe₂N structure)", "family": "metal films on conducting carbides and nitrides", "design": {"metal": "CuAu(101)", "substrate": "Ta2N(11-21):TaN"}, "interface": "CuAu(101) on TaN-ended Ta₂N(11−21) (ε-Fe₂N structure)", "metal_structure": "L1₀", "model": "A clean film on a clean face, at 0 K. It is strained to a common cell with at least six of its atoms to a layer, and never to a smaller one or a multiple of that, even where the two lattices match, so it usually meets the face at many different sites. The work of adhesion is the work to part them, or twice the metal's surface energy if that is less. The contact angle follows from it by the Young–Dupré equation.", "method": "r²SCAN+rVV10 with PAW at 450 eV, in the DFT code. The learned potential PET-MAD searched for the face's reconstruction and the film's placing, and DFT relaxed the lowest that it found, with the ceramic's lower half held and the film's outer layers rigid. There is no dipole correction. Each material's crystal and surface energy, and an insulator's band edges, were calculated once beforehand, and aren't among this design's timed runs.", "check_against_measurements": {"summary": "The work of adhesion was compared with published wetting, mostly read at second hand (Samsonov 1980, Xiao 1996, Nicholas 1998, Frage 2002, and others). Nearly all is of liquid drops, whose works were divided by 0.78, the median ratio of the liquids' measured tensions to the calculated surface energies. Only six pairs on these crystals were scored, too few for a verdict. Changes between Ag, Cu, Co and Ni on TiN were 0.89 J/m² off, against 1.68 for predicting none. The one change of substrate was 2.7 J/m² off, against a single doubtful angle for Co on ZrN, so the least change is supported only for a change of metal. On TiN and TiC, Ag, Cu, Co and Sn came out 0.5 to 1.2 J/m² too high. Pairs that reacted in the laboratory or were disputed were left out, though some are allowed here, such as Co on TiC. The angle was not scored, and the height is unchecked. Those six are all on the rock salt structure. Two that were found later, Cu on Mo₂C and Ag on Ti₂SnC, were missed by 0.1 and 0.2 J/m². The second was calculated to wet fully, so its value is just twice silver's surface energy. The other structures are unchecked, as are films of Sb, Bi and compounds.", "properties": {"work of adhesion": {"bar": "missed, with an error in a change of 1.30 J/m² where at most 0.45 was allowed, on 4 independent changes where 8 were needed", "least_change_taken_as_resolved": "1.5 J/m²"}}}, "warnings": ["This face's ending names its highest atoms, or an ionic crystal's highest cation, which needn't make up its whole outer plane.", "The film is perfectly ordered, and none of its elements is let gather at a face. Its contact angle is only formal."], "work_of_adhesion_J_per_m2": 2.81, "work_to_part_J_per_m2": 3.13, "work_to_part_before_sides_relax_J_per_m2": 3.63, "work_to_part_by_PET_MAD_J_per_m2": 2.73, "given_back_as_sides_relax_J_per_m2": {"film": 0.19, "ceramic": 0.32}, "contact_angle_degrees": 0, "metal_surface_energy_J_per_m2": 1.41, "ceramic_surface_energy_mean_of_both_faces_J_per_m2": 2.89, "first_layer_above_highest_ceramic_atom_angstrom": 2.28, "first_layer_to_nearest_ceramic_atom": {"Au–Ta": {"least_angstrom": 2.72, "mean_angstrom": 2.78, "film_atoms": 4, "film_atoms_near_the_least": 4, "near_means_within_angstrom": 0.35}, "Au–N": {"least_angstrom": 2.93, "mean_angstrom": 3.45, "film_atoms": 4, "film_atoms_near_the_least": 1, "near_means_within_angstrom": 0.35}, "Cu–Ta": {"least_angstrom": 2.59, "mean_angstrom": 2.71, "film_atoms": 4, "film_atoms_near_the_least": 4, "near_means_within_angstrom": 0.35}, "Cu–N": {"least_angstrom": 2.84, "mean_angstrom": 3.13, "film_atoms": 4, "film_atoms_near_the_least": 3, "near_means_within_angstrom": 0.35}}, "in_the_top_angstrom_of_a_cell_of_the_bare_face": "2 N and 6 Ta", "area_angstrom2": 51.1, "film_principal_strains": [0.0078, -0.0188], "angle_as_laid_between_film_shortest_in_plane_bond_and_face_shortest_repeat_degrees": 19.3, "k_mesh": [4, 4, 1], "crystals": ["Ta₂N is indexed in P-31m, with a = 5.279 Å, c = 4.921 Å, as DFT relaxed it. It started from the Materials Project's entry mp-1079438, which PET-MAD relaxed first.", "CuAu is indexed in P4/mmm, with a = 2.845 Å, c = 3.533 Å, as DFT relaxed it. It started from the Crystallography Open Database's entry 9004223, which PET-MAD relaxed first."], "structure_relaxed_by_PET_MAD": {"cell_angstrom": [[7.217, 0.0, 0.0], [-1.424, 7.075, 0.0], [0.0, 0.0, 28.177]], "elements": ["Ta", "Ta", "Ta", "N", "Ta", "Ta", "Ta", "N", "N", "Ta", "Ta", "Ta", "N", "Ta", "Ta", "Ta", "N", "N", "Ta", "Ta", "Ta", "N", "Ta", "Ta", "Ta", "N", "N", "Ta", "Ta", "Ta", "N", "Ta", "Ta", "Ta", "N", "N", "Cu", "Cu", "Cu", "Cu", "Au", "Au", "Au", "Au", "Cu", "Cu", "Cu", "Cu", "Au", "Au", "Au", "Au", "Cu", "Cu", "Cu", "Cu", "Au", "Au", "Au", "Au", "Cu", "Cu", "Cu", "Cu", "Au", "Au", "Au", "Au"], "positions_angstrom": [[3.684, 3.006, 13.512], [1.634, 0.531, 13.576], [5.57, 5.254, 13.568], [0.45, 5.553, 13.366], [0.621, 3.446, 13.174], [2.589, 5.743, 13.433], [5.969, 1.041, 13.316], [5.744, 3.172, 13.342], [2.136, 2.194, 12.308], [0.335, 5.655, 11.261], [5.599, 3.293, 11.198], [3.672, 0.952, 11.322], [5.787, 1.155, 11.162], [4.559, 6.107, 10.97], [0.679, 1.405, 10.926], [2.605, 3.764, 10.888], [2.198, 0.206, 9.932], [6.039, 4.913, 9.903], [5.608, 1.317, 8.951], [2.253, 6.033, 8.95], [0.323, 3.676, 8.95], [2.437, 3.913, 8.749], [2.63, 1.798, 8.577], [4.566, 4.19, 8.512], [-0.744, 6.535, 8.568], [6.233, 2.823, 5.509], [4.171, 0.513, 7.636], [2.252, 4.109, 6.603], [0.334, 1.699, 6.528], [4.216, 6.408, 6.634], [-0.888, 6.657, 6.272], [-0.627, 4.531, 6.443], [1.23, 6.898, 6.319], [4.594, 2.221, 6.433], [2.696, 5.732, 5.5], [2.428, 1.993, 6.25], [5.02, 9.11, 15.938], [4.14, 3.956, 15.984], [7.063, 7.346, 16.151], [9.213, 5.56, 16.084], [6.703, 4.619, 16.09], [4.562, 6.526, 15.759], [8.94, 2.898, 15.674], [2.376, 8.111, 15.467], [7.464, 3.274, 18.193], [5.207, 5.133, 18.196], [8.177, 8.629, 18.095], [3.082, 6.883, 18.095], [4.876, 2.441, 18.089], [2.716, 4.171, 18.226], [5.576, 7.745, 18.253], [7.795, 5.986, 18.3], [4.269, 8.306, 20.461], [3.534, 3.0, 20.461], [6.43, 6.538, 20.461], [8.59, 4.769, 20.461], [6.062, 3.885, 20.461], [3.902, 5.653, 20.461], [6.798, 9.191, 20.461], [8.958, 7.422, 20.461], [6.833, 2.623, 22.677], [4.673, 4.392, 22.677], [7.569, 7.929, 22.677], [2.513, 6.161, 22.677], [2.881, 8.814, 22.677], [9.362, 3.508, 22.677], [5.041, 7.045, 22.677], [7.201, 5.276, 22.677]]}, "structure_relaxed_by_DFT": {"cell_angstrom": [[7.217, 0.0, 0.0], [-1.424, 7.075, 0.0], [0.0, 0.0, 28.177]], "elements": ["Ta", "Ta", "Ta", "N", "Ta", "Ta", "Ta", "N", "N", "Ta", "Ta", "Ta", "N", "Ta", "Ta", "Ta", "N", "N", "Ta", "Ta", "Ta", "N", "Ta", "Ta", "Ta", "N", "N", "Ta", "Ta", "Ta", "N", "Ta", "Ta", "Ta", "N", "N", "Cu", "Cu", "Cu", "Cu", "Au", "Au", "Au", "Au", "Cu", "Cu", "Cu", "Cu", "Au", "Au", "Au", "Au", "Cu", "Cu", "Cu", "Cu", "Au", "Au", "Au", "Au", "Cu", "Cu", "Cu", "Cu", "Au", "Au", "Au", "Au"], "positions_angstrom": [[3.666, 2.997, 13.477], [1.579, 0.521, 13.581], [5.535, 5.239, 13.521], [0.413, 5.536, 13.383], [0.608, 3.44, 13.168], [2.562, 5.728, 13.488], [5.949, 1.032, 13.281], [5.733, 3.148, 13.365], [2.123, 2.168, 12.298], [0.345, 5.65, 11.257], [5.589, 3.303, 11.19], [3.662, 0.928, 11.321], [5.77, 1.156, 11.155], [4.548, 6.092, 10.932], [0.664, 1.401, 10.923], [2.623, 3.76, 10.885], [2.18, 0.209, 9.933], [6.057, 4.934, 9.901], [5.608, 1.317, 8.951], [2.253, 6.033, 8.95], [0.323, 3.676, 8.95], [2.437, 3.913, 8.749], [2.63, 1.798, 8.577], [4.566, 4.19, 8.512], [-0.744, 6.535, 8.568], [6.233, 2.823, 5.509], [4.171, 0.513, 7.636], [2.252, 4.109, 6.603], [0.334, 1.699, 6.528], [4.216, 6.408, 6.634], [-0.888, 6.657, 6.272], [-0.627, 4.531, 6.443], [1.23, 6.898, 6.319], [4.594, 2.221, 6.433], [2.696, 5.732, 5.5], [2.428, 1.993, 6.25], [5.122, 9.176, 15.872], [4.169, 4.077, 15.919], [7.181, 7.413, 16.156], [9.261, 5.663, 16.087], [6.746, 4.677, 16.04], [4.683, 6.62, 15.707], [9.002, 3.0, 15.66], [2.428, 8.175, 15.457], [7.49, 3.303, 18.132], [5.231, 5.164, 18.135], [8.207, 8.674, 18.088], [3.115, 6.915, 18.062], [4.905, 2.478, 17.995], [2.74, 4.202, 18.168], [5.594, 7.772, 18.186], [7.806, 6.005, 18.25], [4.258, 8.29, 20.368], [3.522, 2.984, 20.368], [6.418, 6.521, 20.368], [8.579, 4.753, 20.368], [6.05, 3.868, 20.369], [3.89, 5.637, 20.369], [6.786, 9.174, 20.369], [8.947, 7.406, 20.369], [6.822, 2.607, 22.584], [4.662, 4.376, 22.584], [7.558, 7.913, 22.584], [2.502, 6.144, 22.584], [2.869, 8.797, 22.585], [9.35, 3.491, 22.585], [5.03, 7.029, 22.585], [7.19, 5.26, 22.585]]}, "work_of_adhesion_is_capped": "The calculated work to part is larger than the metal's own work of cohesion, so the work of adhesion is the latter. The work to part is the interface's, and a margin of under about 0.1 J/m² doesn't settle which would break first.", "run_times": ["search of a film's placings with PET-MAD (68 atoms): 64 s on 16 vCPUs (AMD EPYC).", "r²SCAN+rVV10 relaxation of a slab, 5 runs (32 to 68 atoms): 46 to 219 s each on 16 vCPUs (AMD EPYC, Intel Xeon)."]}